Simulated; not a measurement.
{"formula": "LiSmEu2O4", "space_group": "Pnma", "property": "orbital make-up of the electronic states", "method": {"name": "r²SCAN, with Löwdin's projections of the states", "program": "our DFT code", "known_error": "In our tests on 61 crystals, our DFT code and VASP agreed within 0.05 eV on a centre and 1 point on a share nine times in ten, but another choice of orbitals often changes a share by 10 to 60% of itself, and typically moves a centre by 0.1 eV, or by 0.3 for an early metal's d and 0.7 for a metal's p."}, "notes": ["Our DFT code projects the states on free atoms' orbitals, made orthogonal by Löwdin's method, and our own script averages over energy, so counts and shares are approximate.", "A shell's centre is the mean energy of the middle 80% of its filled states, over all its element's atoms, and its marks are the means around their 10% and 90% points. Its count includes its share of the bonds, so a formally empty shell has one too.", "What a shell has below the lowest energy that is counted, as in the 2s bands of N, O and F, is left out, so its count can be short.", "Energies are from the Fermi level, and states are counted down to −12 eV. A shell may have gaps between its marks, so its centre is a mean and needn't be a level. Weight in a distant band can pull a mark far out, and the centre too.", "Densities of states are of both spins, and are converged to about 5%, except beside narrow peaks and in dips. Those at the Fermi level are averaged over about 0.1 eV, so beside a steep edge they take in its tail.", "The rest of the states lies in shells that aren't named, such as most elements' outer s, or in no orbital, as between the atoms. Most metals' empty p shells aren't projected on, so their neighbours' counts and shares take in part of that weight.", "The d shells of Sm and Eu are wide enough to take in part of the neighbours' states, so their weight in the filled states and at the Fermi level can be too high.", "These states are calculated without spin–orbit coupling, which would split Eu 4f.", "The remaining notes are on the crystal's structure and ground state.", "Sm is calculated as trivalent, with its 4f electrons held in the core, so their moment and levels are left out. Its PAW file is pslibrary's, regenerated with an added f projector that was set by agreement with VASP.", "r²SCAN can make the volume of a compound of divalent Eu 5% too small.", "r²SCAN can choose the wrong magnetic order in a metal."], "caution": "Some of these results are doubtful; see the notes after them.", "values": {"filled_shells": {"Sm 5d": {"electrons_per_atom": 1.4, "centre_eV": -5.41, "lower_mark_eV": -6.2, "upper_mark_eV": -3.1}, "Eu 5d": {"electrons_per_atom": 1.0, "centre_eV": -5.06, "lower_mark_eV": -6.1, "upper_mark_eV": -2.1}, "Eu 4f": {"electrons_per_atom": 6.9, "centre_eV": -0.28, "lower_mark_eV": -0.4, "upper_mark_eV": -0.1}, "O 2p": {"electrons_per_atom": 4.9, "centre_eV": -4.95, "lower_mark_eV": -5.9, "upper_mark_eV": -4.1}}, "states_at_the_fermi_level_per_eV_per_atom": 0.15, "mean_states_per_eV_per_atom_in_ranges_from_the_fermi_level": {"−1.5 to 0 eV": 1.17, "−0.3 to 0 eV": 3.28, "0 to 0.3 eV": 0.044, "0 to 1.5 eV": 0.17}, "shares_at_the_fermi_level_percent": {"Eu 4f": 95, "O 2p": 3, "Eu 5d": 2, "Sm 5d": 1, "the rest": 1}, "states_at_the_fermi_level_per_eV_per_atom_of_its_element": {"Sm 5d": 0.009, "Eu 5d": 0.01, "Eu 4f": 0.56, "O 2p": 0.008}}, "structure": {"cell": {"a": 11.442, "b": 3.456, "c": 11.514}, "sites": [["Li", "4c", 0.152, 0.25, 0.09], ["Sm", "4c", 0.3604, 0.25, 0.7958], ["Eu", "4c", 0.1354, 0.25, 0.575], ["Eu", "4c", 0.4015, 0.25, 0.3841], ["O", "4c", 0.0232, 0.25, 0.374], ["O", "4c", 0.2424, 0.25, 0.9566], ["O", "4c", 0.2601, 0.25, 0.2177], ["O", "4c", 0.4391, 0.25, 0.6062]], "relaxed_in": "r²SCAN", "starting_structure": "a calculated one from the Materials Project"}, "ground_state": {"method": "r²SCAN", "program": "our DFT code", "energy_above_hull_meV_per_atom": 18, "magnetic_order_without_the_4f_moments_of_Sm": "ferromagnetic", "kind_of_order_is_decided_in_this_method": false}, "notes_on_the_results": {"notes": ["Averaged over about 0.1 eV, the curve that gives the ranges' means has 0.589 at its own Fermi level, so the figures at the Fermi level depend much on how the states are smeared and sampled.", "Within 1.5 eV of the Fermi level the density of states, per eV and atom and averaged over about 0.1 eV, is highest (4.99) at −0.30 eV. It stays above half of that from −0.42 to −0.12 eV. Unaveraged, it is under 0.002, as in a gap or a very light band, from about −3.75 to −0.80 eV.", "The remaining notes are on the crystal's structure and ground state.", "The magnetic order is undecided, since the lowest states are too close to rank with confidence.", "r²SCAN puts europium's filled 4f states too high, which often closes a gap, and then makes its magnetic order unreliable. In that functional the crystal's electrons nearly fill whole bands, so the real one may well be a semiconductor."]}, "run_times": {"this_property": ["Our DFT code, r²SCAN single point with density of states (32 atoms, 90 k-points, 684-point k-mesh for the density of states, spin-polarised): 6.7 min on 16 vCPUs (AMD EPYC)."]}}